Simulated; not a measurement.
{"formula": "Nb2Mn3Pd", "space_group": "Ama2", "property": "magnetic ground state among collinear orders", "method": {"name": "r²SCAN", "program": "dft", "known_error": "On metals of V to Ni other than oxides and halides in our tests, it told rightly whether a magnet has a net moment or is an antiferromagnet in 82 of 96, made strong magnets' net moments 14% too large on average, and gave moments to 13 of 22 that have no magnetic order. Its competing phases and elements may have used any of our builds. Put on one zero, their energies agreed within 0.13 meV per atom in nine of ten, but about one magnetic run in fifty ended in another state."}, "notes": ["The moments are spins alone, and a site's is that within a sphere whose radius is about 0.4 of its atom's shortest bond.", "A label such as Mn1 counts that element's sites, in the structure's order.", "Plain r²SCAN's moments in the antiferromagnetic metals that we tested were about right where the measured ones are large, but 1 to 2 μB too high where those are about 2 μB or less. Plain r²SCAN also gives moments, small or large, to many metals that have no magnetic order.", "r²SCAN's large moments on Mn made several metals' volumes over 5% too large in our tests."], "caution": "Some of these results are doubtful; see the notes after them.", "values": {"magnetic_order": "antiferromagnetic", "kind_of_order_is_decided_in_this_method": true, "net_moment_μB_per_formula_unit": 0.0, "site_moments_μB": {"Nb": [0.25, -0.25], "Mn1": [3.27, -3.27], "Mn3": [3.26, -3.26], "Mn2": [3.2, -3.2], "Pd": [0.05, -0.05]}, "list_of_orders": [{"order": "spins opposed in none of the Mn–Mn pairs at 2.51 Å, 2/3 at 2.63 Å, 2/3 at 4.36 Å and 2/3 at 4.45 Å", "energy_meV_per_magnetic_atom": -73}, {"order": "spins opposed in none of the Mn–Mn pairs at 2.51 Å, 2/3 at 2.63 Å, 1/3 at 4.36 Å and 2/3 at 4.45 Å", "energy_meV_per_magnetic_atom": -50}, {"order": "spins opposed in 2/3 of the Mn–Mn pairs at 2.51 Å, 2/3 at 2.63 Å, 1/3 at 4.36 Å and 2/3 at 4.45 Å", "energy_meV_per_magnetic_atom": -49}, {"order": "the ground state's order (spins opposed in 2/3 of the Mn–Mn pairs at 2.51 Å, 2/3 at 2.63 Å, 1/3 at 4.36 Å and 1/3 at 4.45 Å)", "energy_meV_per_magnetic_atom": -36}, {"order": "parallel spins on Mn with Nb opposed", "energy_meV_per_magnetic_atom": 0}]}, "structure": {"cell": {"a": 8.233, "b": 8.86, "c": 5.03}, "sites": [["Nb", "8c", 0.0655, 0.1694, 0], ["Mn", "4b", 0.25, 0.1719, 0.4991], ["Mn", "4b", 0.25, 0.4147, 0.2933], ["Mn", "4b", 0.25, 0.4146, 0.7696], ["Pd", "4a", 0, 0, 0.52]], "relaxed_in": "r²SCAN", "starting_structure": "a calculated one from the Alexandria database"}, "ground_state": {"method": "r²SCAN", "program": "dft", "energy_above_hull_meV_per_atom": 99}, "notes_on_the_results": {"notes": ["By their coarse meshes of k-points, the list's energies can be several meV off.", "The crystal's relaxation began in space group P6_3/mmc with 12 atoms in the primitive cell, and didn't keep that symmetry.", "Spins are opposed in all of the Mn1–Mn2 pairs at 2.39 Å and in all of the Mn2–Mn3 pairs at 2.40 Å. The spins form (001) layers 1.1 to 1.4 Å apart, two up and two down. In the usual hexagonal axes of the undistorted crystal, they are (110) layers.", "This is the lowest state found from 15 collinear starts. The list's distances and energies, per Mn, are from rougher runs with fewer k-points, on the structure relaxed from parallel spins. With the two compared states relaxed and with the full k-points, this state lies 96 meV per Mn below the state whose large Mn spins are parallel. The order that is lowest in the list ends 9.5 meV per Mn above this one. The list leaves out further states, from −41 up.", "This order ends lower than in the list, after a relaxation that strains the crystal by up to 2.2% and shifts atoms by up to 0.12 Å."]}}